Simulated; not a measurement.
{"formula": "La2Au2Al", "space_group": "C2/m", "property": "core-level shift in X-ray photoemission", "of": {"line": "Au 4f", "reference": "gold, in space group 225"}, "method": {"name": "r²SCAN without spin–orbit coupling, with a core electron lifted to the Fermi level on one atom in a supercell of 50 atoms, and the valence electrons relaxed (ΔSCF). Our own script subtracts the reference crystal's result", "program": "VASP 6.6.1", "known_error": "Our only tests on magnets were ten lines of Fe, Co, Ni, NiO, Co₃Sn₂S₂, CuBi₂O₄ and VN (to which r²SCAN gives moments), of which divalent Cu's lay 1.5 eV below the measured one, and the others from 0.7 below to 0.4 above, while in ionic oxides without moments most lines were about 1 eV too high."}, "notes": ["The sites of Au are numbered as the structure lists them, and a value without a site is the mean over its atoms.", "A positive shift is a higher binding energy than the reference's. The initial-state part is from the level's depth in the ground state, and the screening part is positive where the hole is screened less well than in the reference. Satellites, vibrations and surfaces are left out.", "The level's depth is from the crystal's own cell, and the screening part from two runs of the supercell with the same settings, with the hole and without. There the hole's atom is a species of its own, and the others may have softer PAW files.", "The reference was calculated at its measured structure."], "caution": "The crystal's structure or ground state is in some doubt; see the notes after the results.", "values": {"binding_energy_from_the_fermi_level_eV": 84.76, "binding_energy_shift_eV": 0.76, "initial_state_part_eV": 0.89, "screening_part_eV": -0.13, "binding_energy_from_the_fermi_level_by_site_eV": {"Au1": 84.86, "Au2": 84.66}, "binding_energy_shift_by_site_eV": {"Au1": 0.86, "Au2": 0.66}, "initial_state_part_by_site_eV": {"Au1": 0.98, "Au2": 0.8}, "screening_part_by_site_eV": {"Au1": -0.12, "Au2": -0.14}, "counted_from": "the Fermi level", "reference_counted_from": "the Fermi level"}, "structure": {"cell": {"a": 11.356, "b": 4.475, "c": 11.335, "beta": 118.71}, "sites": [["La", "4i", 0.0015, 0, 0.3365], ["La", "4i", 0.1889, 0, 0.108], ["Au", "4i", 0.3485, 0, 0.4318], ["Au", "4i", 0.4858, 0, 0.1237], ["Al", "4i", 0.279, 0, 0.6375]], "relaxed_in": "r²SCAN", "starting_structure": "a calculated one from the Alexandria database"}, "ground_state": {"method": "r²SCAN", "program": "our DFT code", "energy_above_hull_meV_per_atom": 52, "magnetic_order": "ferromagnetic", "kind_of_order_is_decided_in_this_method": false}, "notes_on_the_results": {"notes": ["The spins were started in the crystal's ferromagnetic order. The reference, gold, is calculated with no moments allowed, so any shift includes what the moments themselves do.", "The remaining notes are on the crystal's structure and ground state.", "The magnetic order is undecided, since the lowest states are too close to rank with confidence. DFT often gives a metal weak moments that the real one lacks, so this one's may not be real."]}, "run_times": {"this_property": ["VASP, r²SCAN ground state with its core levels, 2 runs: 14 s (1 atom, 23×23×23 k-mesh) and 56 min (10 atoms, 450 k-points, spin-polarised) on 16 vCPUs (AMD EPYC).", "VASP, r²SCAN ΔSCF core-level binding energy from a ground state and a core-hole run, 3 runs: from 2.1 min (27 atoms, 4×4×4 k-mesh) to 4.0 h (50 atoms, 3×3×3 k-mesh, spin-polarised) on 16 vCPUs (AMD EPYC), summing to 7.0 h.", "Together these used 127 vCPU-hours.", "Its runs, timed or not, include those on its reference."]}}